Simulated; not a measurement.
{"formula": "C16H8F3NS3", "space_group": "P-1", "property": "band gap", "method": {"name": "HSE06, without phonons or spin–orbit coupling, but for the values that name the coupling", "program": "dft", "known_error": ""}, "notes": ["Coordinates of k are in the reciprocal axes of the conventional cell."], "values": {"band_gap_eV": 2.43, "gap_type": "indirect", "valence_top_at": "zone-boundary point k = (0.5, 0.5, 0)", "conduction_bottom_at": "zone-boundary point k = (0, 0.5, 0.5)", "least_direct_gap_eV": 2.64, "least_direct_gap_at": "zone-boundary point k = (0.5, 0.5, 0.5)", "band_gap_with_spin_orbit_eV": 2.43}, "structure": {"cell": {"a": 4.154, "b": 12.86, "c": 13.436, "alpha": 78, "beta": 88.62, "gamma": 87.47}, "sites": [["C", "2i", 0.0008, 0.277, 0.455], ["C", "2i", 0.0106, 0.2903, 0.9293], ["C", "2i", 0.0766, 0.364, 0.8405], ["C", "2i", 0.0766, 0.3824, 0.452], ["C", "2i", 0.106, 0.1838, 0.9384], ["C", "2i", 0.1119, 0.2281, 0.3762], ["C", "2i", 0.1625, 0.6733, 0.9843], ["C", "2i", 0.1905, 0.7783, 0.46], ["C", "2i", 0.2404, 0.3311, 0.7608], ["C", "2i", 0.2546, 0.4383, 0.3714], ["C", "2i", 0.2769, 0.1516, 0.859], ["C", "2i", 0.2914, 0.2839, 0.2959], ["C", "2i", 0.3485, 0.2253, 0.7687], ["C", "2i", 0.3621, 0.3893, 0.2928], ["C", "2i", 0.4803, 0.8068, 0.3167], ["C", "2i", 0.4822, 0.9081, 0.3365], ["H", "2i", -0.0031, 0.4466, 0.8333], ["H", "2i", -0.0068, 0.4185, 0.5142], ["H", "2i", 0.0475, 0.1258, 1.0065], ["H", "2i", 0.056, 0.1463, 0.3768], ["H", "2i", 0.2839, 0.3872, 0.6902], ["H", "2i", 0.3088, 0.5204, 0.37], ["H", "2i", 0.3758, 0.2452, 0.2354], ["H", "2i", 0.5029, 0.4325, 0.2297], ["N", "2i", 0.3151, 0.7356, 0.387], ["S", "2i", 0.2708, 0.913, 0.4468], ["S", "2i", 0.3254, 0.9848, 0.7383], ["S", "2i", 0.432, 0.0186, 0.8772], ["F", "2i", 0.0385, 0.3612, 0.0783], ["F", "2i", 0.3266, 0.7524, 0.925], ["F", "2i", 0.3735, 0.5922, 0.0172]], "relaxed_in": "r²SCAN+rVV10", "starting_structure": "a measured one from the Crystallography Open Database"}, "ground_state": {"method": "r²SCAN+rVV10", "program": "dft", "energy_above_hull_meV_per_atom": 270, "band_gap_eV": 1.74, "magnetic_order": "none"}, "notes_on_the_results": {"notes": ["Spin–orbit coupling doesn't change the gap in r²SCAN on this structure, and so is taken not to change HSE06's."]}, "run_times": {"this_property": ["HSE06 single point with band energies (62 atoms, 12 k-points, bands at 4 k-points): 43 s on 32 vCPUs (Intel Xeon).", "r²SCAN single point, 2 runs (62 atoms): 6 s (16 k-points) and 33 s (64 k-points) on 16 vCPUs.", "r²SCAN single point with band energies, 3 runs (62 atoms, 16 k-points): from 9 s (bands at 15 k-points) to 58 s (bands at 94 k-points) on 16 vCPUs, summing to 80 s.", "r²SCAN+SOC single point with band energies (62 atoms, 16 k-points, with a search for the band edges over many further k-points): 18 s on 16 vCPUs (AMD EPYC).", "Together these used 59 vCPU-minutes.", "Of these, the runs added for a study of the band edges with spin–orbit coupling (methods run: r²SCAN, r²SCAN+SOC) used 37 vCPU-minutes.", "A calculation may also rest on runs that weren't added for it."]}}